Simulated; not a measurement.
{"material": "amorphous SiO₂/largely crystalline HfO₂ with an oxide layer of 50% Bi and 50% Sn, at 3.6×10¹⁴ cations/cm²", "family": "thinner and thicker dipole layers between amorphous silica and largely crystalline hafnia", "design": {"dopant": "Bi", "codopant": "Sn", "share": 50, "cations": 4}, "added_cations_1e14_per_cm2": {"Bi": 1.81, "Sn": 1.81}, "method": "Learned potentials made this structure. NEP89 quenched the two films, and PET-MAD relaxed them, and then, with every mass set to 25 u, melted the middle of the stack at 5000 K, held it at 3200 K for 4.5 ps, cooled it to 1400 K in 9 ps and then to 100 K, and relaxed it. r²SCAN at 500 eV (PAW, Γ point, dipole correction) then relaxed it for up to 12 steps, towards 0.12 eV/Å. Atoms tagged 0 stayed where the potentials put them, and those tagged 2 moved as one body. The undoped stacks' and crystalline oxides' values were calculated beforehand in the DFT code, with the same PAW files. A threshold shift is the vacuum step of a blank, which is the same stack with a layer of HfO₂, less this stack's. The blank's layer has as many cations as this one. What HSE06 adds to the blank is taken from a blank with eight. No cell was tested for whether bonds still join the silica to the hafnia.", "check_against_measurements": "At this dose the method failed its check. With La, Al and Y, mean shifts from the blank were 0.165 V off, where predicting no shift gives 0.166, though the three came out in the measured order. From the stack with no layer, which wasn't the check's zero, they were 0.05 V off. The measured values were interpolated or scaled from other doses, and the other elements and quantities are unchecked at this one. No measured shift was compared for Bi. No measured shift was compared for Sn.", "limits": "There is no silicon channel, gate metal or fixed charge, and the layer was put at the interface by hand. The potentials have no explicit long-range electrostatics. PET-MAD's energies favour large dipoles more than r²SCAN's do, so it probably exaggerates differences between layers. The slab's free faces can set its gap. The melt's height is fixed by an assumed volume for each oxide, which the added thickness mostly repeats.", "note": "This is one small glass. Its step scatters from glass to glass by 0.6 to 1.2 V, depending on the layer, so only the mean of many is a prediction. A state's shares are as the DFT code divides it among the atoms, and another division would give other shares.", "zero_of_the_shifts": "The blank only adds HfO₂ to HfO₂, which should shift nothing, yet its vacuum step lies 0.21 ± 0.05 V from that of the stack with no layer, for an unknown cause. So the zero of these shifts is unsure by about that much, and those from the blank were mostly more negative than the measured ones. This layer's mean shift is negative from the blank and positive from the stack with no layer, so the calculation doesn't show which way it moves a threshold.", "threshold_shift_of_all_cells_V": {"mean": -0.192, "standard_error": 0.061, "cells": 123, "mean_from_the_stack_with_no_layer": 0.01}, "r2SCAN": {"vacuum_step_hafnia_less_silica_eV": -1.765, "slab_gap_eV": 3.44, "highest_filled_state_shares": {"O": 0.85, "Si": 0.01, "Hf": 0.04, "Bi": 0.1, "Sn": 0.0}, "lowest_empty_state_shares": {"O": 0.55, "Si": 0.0, "Hf": 0.1, "Bi": 0.02, "Sn": 0.32}, "threshold_shift_V": 0.336, "largest_force_left_eV_per_angstrom": 0.058, "dopants": {"Bi": {"effective_coordination_number": 4.63, "oxygen_bond_angstrom": 2.26, "share_of_its_oxygens_on_Si": 0.1, "share_of_its_oxygens_on_Hf": 0.9}, "Sn": {"effective_coordination_number": 5.28, "oxygen_bond_angstrom": 2.068, "share_of_its_oxygens_on_Si": 0.0, "share_of_its_oxygens_on_Hf": 1.0}}, "Si_O_Si_bridges": 46, "oxygens_on_one_Si": 4, "O_O_bonds": 0}, "structure_from_the_learned_potentials": {"cell_angstrom": [10.5, 10.5, 28.0], "elements": "O O O O O Si Si O O O O O O O Si O O Si O O O Si Si Si Si O O Si O O O Si O Si O O O O O O O Si O O O Si O Si O O Si Si O O Si O Si O O Si Si O O O Si O Si O O Si O Si O O O O Hf Hf O Hf Hf O O O O O O O O Hf O O Hf Hf O Hf O Hf Hf O O O Hf O Hf Hf O Hf O Hf O O O O Hf O Hf Hf O Hf O Hf O Hf O O O O O O O O O O O O O O O Hf Hf Hf O O Bi O Bi O Sn Sn O O O O O", "tags": "00010000110000011110000101110100111110010010011010111110110100111001111021121221221111122221212221111121122211212212122211121112221211222121211211111111111", "positions_angstrom": [[8.595, 2.858, 5.246], [7.49, 2.323, 7.556], [4.572, 2.184, 7.84], [5.939, 8.431, 12.529], [8.938, 7.068, 8.497], [7.246, 3.088, 6.147], [4.482, 1.883, 6.251], [7.182, 4.684, 6.43], [7.84, 2.979, 11.502], [4.652, 10.423, 9.65], [0.291, 10.341, 7.91], [3.583, 8.041, 5.794], [9.866, 8.601, 6.204], [5.073, 6.066, 6.358], [10.054, 2.414, 5.848], [9.963, 4.785, 11.607], [1.95, 5.29, 12.126], [4.216, 1.495, 9.279], [4.715, 2.335, 10.547], [5.875, 2.416, 5.567], [7.478, 7.368, 6.396], [3.532, 6.531, 6.398], [8.811, 2.454, 8.478], [4.633, 7.619, 12.984], [6.568, 6.095, 6.933], [8.92, 3.791, 9.345], [2.606, 1.07, 9.335], [4.48, 2.16, 12.16], [2.935, 6.519, 7.919], [3.413, 4.824, 9.975], [10.207, 0.818, 5.51], [3.209, 9.513, 6.382], [3.97, 3.718, 12.457], [0.828, 8.942, 11.179], [1.204, 9.909, 12.429], [4.975, 1.579, 16.923], [8.968, 1.141, 9.392], [2.65, 5.409, 5.584], [6.499, 6.269, 8.554], [5.924, 1.885, 12.839], [4.184, 0.282, 6.006], [2.167, 3.931, 6.125], [1.018, 5.722, 9.666], [8.343, 9.506, 8.023], [10.048, 2.59, 7.458], [7.672, 6.806, 9.576], [7.574, 7.869, 16.722], [9.527, 10.202, 8.92], [7.768, 5.628, 10.689], [0.786, 3.398, 5.422], [3.477, 5.035, 11.588], [2.63, 10.126, 13.237], [10.095, 9.478, 10.262], [2.217, 8.966, 10.309], [0.672, 5.824, 11.261], [2.064, 4.099, 7.76], [3.071, 9.979, 9.409], [3.464, 8.752, 12.967], [1.741, 9.798, 5.786], [8.605, 4.252, 10.854], [8.673, 8.107, 7.228], [3.147, 9.31, 7.984], [0.466, 7.403, 11.59], [7.322, 0.077, 11.581], [7.339, 8.945, 11.877], [3.262, 2.797, 5.721], [2.335, 5.307, 8.83], [7.437, 8.165, 10.425], [8.63, 1.443, 13.355], [7.448, 1.565, 12.288], [8.476, 8.515, 12.942], [0.245, 10.005, 6.32], [3.853, 2.908, 22.687], [7.596, 3.023, 15.319], [7.557, 9.947, 15.117], [1.411, 2.907, 22.748], [8.845, 1.099, 15.259], [2.56, 4.656, 22.322], [9.06, 8.156, 20.733], [1.115, 9.942, 16.38], [10.472, 6.406, 21.223], [9.101, 9.912, 22.684], [7.734, 2.978, 18.714], [4.783, 6.88, 14.427], [2.127, 4.452, 16.978], [2.481, 2.914, 18.899], [2.485, 6.338, 18.711], [9.1, 2.911, 22.686], [6.659, 2.909, 22.741], [2.559, 1.156, 22.321], [6.34, 1.159, 20.923], [4.883, 7.897, 17.09], [7.806, 4.658, 22.315], [3.576, 4.595, 18.592], [1.411, 9.905, 22.746], [10.474, 2.908, 21.218], [9.063, 1.165, 20.73], [6.458, 2.962, 17.133], [3.779, 1.357, 18.521], [2.022, 6.712, 15.581], [10.219, 2.898, 18.949], [7.615, 9.801, 18.594], [2.56, 8.155, 22.324], [10.148, 0.898, 17.031], [1.046, 6.526, 17.293], [5.222, 6.409, 21.213], [6.336, 4.659, 20.924], [7.807, 8.158, 22.316], [10.169, 8.091, 16.836], [6.242, 6.443, 17.463], [3.812, 1.159, 20.736], [10.102, 9.865, 19.136], [6.66, 6.409, 22.739], [3.853, 9.911, 22.693], [8.932, 8.184, 18.552], [3.811, 8.162, 20.737], [8.795, 8.292, 14.91], [7.809, 1.159, 22.313], [1.088, 1.158, 20.932], [10.475, 9.906, 21.217], [10.235, 6.489, 19.097], [8.815, 4.77, 18.68], [4.876, 4.821, 16.902], [5.222, 2.908, 21.215], [5.034, 3.024, 19.022], [10.074, 5.018, 17.089], [10.097, 9.882, 14.978], [1.086, 4.659, 20.936], [1.413, 6.406, 22.754], [3.856, 6.409, 22.69], [2.052, 8.637, 17.619], [6.661, 9.909, 22.741], [4.989, 6.336, 19.109], [10.296, 2.902, 15.541], [9.058, 4.664, 20.731], [3.809, 4.662, 20.734], [9.101, 6.408, 22.695], [7.672, 6.491, 18.929], [1.088, 8.153, 20.935], [8.863, 1.017, 18.636], [5.222, 9.909, 21.218], [3.663, 8.078, 18.629], [7.492, 4.872, 16.98], [6.338, 8.159, 20.925], [3.431, 5.323, 15.055], [3.425, 0.987, 12.639], [6.22, 9.862, 16.838], [7.598, 1.225, 16.977], [8.98, 4.484, 15.417], [0.977, 2.772, 17.339], [2.152, 1.045, 17.261], [8.995, 6.25, 14.648], [4.315, 6.377, 11.932], [4.529, 9.959, 18.976], [2.322, 10.242, 14.816]]}, "structure_after_r2SCAN": {"cell_angstrom": [10.5, 10.5, 28.0], "elements": "O O O O O Si Si O O O O O O O Si O O Si O O O Si Si Si Si O O Si O O O Si O Si O O O O O O O Si O O O Si O Si O O Si Si O O Si O Si O O Si Si O O O Si O Si O O Si O Si O O O O Hf Hf O Hf Hf O O O O O O O O Hf O O Hf Hf O Hf O Hf Hf O O O Hf O Hf Hf O Hf O Hf O O O O Hf O Hf Hf O Hf O Hf O Hf O O O O O O O O O O O O O O O Hf Hf Hf O O Bi O Bi O Sn Sn O O O O O", "tags": "00010000110000011110000101110100111110010010011010111110110100111001111021121221221111122221212221111121122211212212122211121112221211222121211211111111111", "positions_angstrom": [[8.595, 2.858, 5.246], [7.49, 2.323, 7.556], [4.572, 2.184, 7.84], [5.886, 8.562, 12.423], [8.938, 7.068, 8.497], [7.246, 3.088, 6.147], [4.482, 1.883, 6.251], [7.182, 4.684, 6.43], [7.597, 3.133, 11.335], [4.6, 10.466, 9.68], [0.291, 10.341, 7.91], [3.583, 8.041, 5.794], [9.866, 8.601, 6.204], [5.073, 6.066, 6.358], [10.054, 2.414, 5.848], [9.898, 4.792, 11.579], [1.874, 5.326, 12.117], [4.158, 1.524, 9.271], [4.59, 2.417, 10.521], [5.875, 2.416, 5.567], [7.478, 7.368, 6.396], [3.532, 6.531, 6.398], [8.811, 2.454, 8.478], [4.604, 7.797, 12.991], [6.568, 6.095, 6.933], [8.898, 3.831, 9.3], [2.553, 1.083, 9.279], [4.372, 2.274, 12.132], [2.935, 6.519, 7.919], [3.412, 4.92, 10.003], [10.207, 0.818, 5.51], [3.209, 9.513, 6.382], [3.926, 3.831, 12.463], [0.792, 8.948, 11.168], [1.14, 9.927, 12.417], [4.752, 2.167, 16.719], [8.988, 1.151, 9.398], [2.65, 5.409, 5.584], [6.499, 6.269, 8.554], [5.811, 1.97, 12.806], [4.184, 0.282, 6.006], [2.167, 3.931, 6.125], [0.992, 5.711, 9.642], [8.343, 9.506, 8.023], [10.048, 2.59, 7.458], [7.647, 6.883, 9.55], [7.366, 8.396, 16.476], [9.527, 10.202, 8.92], [7.772, 5.748, 10.688], [0.786, 3.398, 5.422], [3.417, 5.139, 11.61], [2.538, 10.272, 13.214], [10.062, 9.473, 10.256], [2.189, 8.992, 10.312], [0.608, 5.834, 11.224], [2.064, 4.099, 7.76], [3.034, 9.997, 9.396], [3.45, 8.938, 13.031], [1.741, 9.798, 5.786], [8.531, 4.327, 10.782], [8.673, 8.107, 7.228], [3.147, 9.31, 7.984], [0.413, 7.411, 11.564], [7.166, 0.257, 11.414], [7.242, 9.138, 11.73], [3.262, 2.797, 5.721], [2.335, 5.307, 8.83], [7.368, 8.275, 10.334], [8.537, 1.727, 13.151], [7.301, 1.724, 12.142], [8.416, 8.877, 12.798], [0.245, 10.005, 6.32], [3.64, 3.476, 22.492], [7.471, 3.541, 15.088], [7.418, 10.469, 14.923], [1.198, 3.476, 22.552], [8.682, 1.64, 15.081], [2.348, 5.225, 22.127], [8.848, 8.725, 20.538], [0.913, 10.456, 16.273], [10.259, 6.974, 21.028], [8.888, 10.48, 22.488], [7.532, 3.528, 18.513], [4.815, 7.11, 14.452], [1.946, 4.947, 16.8], [2.273, 3.447, 18.73], [2.298, 6.862, 18.515], [8.888, 3.479, 22.49], [6.446, 3.477, 22.545], [2.346, 1.725, 22.126], [6.127, 1.727, 20.727], [4.672, 8.459, 16.891], [7.594, 5.226, 22.119], [3.378, 5.129, 18.425], [1.198, 10.473, 22.551], [10.261, 3.477, 21.022], [8.85, 1.733, 20.534], [6.265, 3.508, 16.935], [3.587, 1.902, 18.324], [1.886, 7.174, 15.401], [10.017, 3.47, 18.772], [7.417, 10.336, 18.361], [2.347, 8.724, 22.128], [9.944, 1.488, 16.876], [0.872, 7.062, 17.095], [5.009, 6.977, 21.018], [6.123, 5.227, 20.728], [7.594, 8.726, 22.12], [9.978, 8.618, 16.658], [6.021, 6.987, 17.199], [3.6, 1.727, 20.54], [9.906, 10.421, 18.928], [6.447, 6.978, 22.544], [3.64, 10.479, 22.498], [8.726, 8.727, 18.365], [3.598, 8.731, 20.541], [8.671, 8.813, 14.767], [7.597, 1.727, 22.118], [0.876, 1.726, 20.736], [10.262, 10.474, 21.021], [10.03, 7.045, 18.903], [8.608, 5.335, 18.486], [4.663, 5.326, 16.725], [5.01, 3.477, 21.019], [4.84, 3.564, 18.838], [9.894, 5.542, 16.916], [9.953, 10.429, 14.851], [0.874, 5.228, 20.741], [1.2, 6.974, 22.558], [3.643, 6.977, 22.494], [1.834, 9.122, 17.469], [6.448, 10.478, 22.546], [4.804, 6.892, 18.896], [10.165, 3.444, 15.351], [8.845, 5.233, 20.535], [3.596, 5.231, 20.538], [8.888, 6.976, 22.499], [7.456, 7.05, 18.686], [0.875, 8.721, 20.739], [8.632, 1.564, 18.448], [5.009, 10.478, 21.022], [3.476, 8.616, 18.441], [7.299, 5.399, 16.758], [6.125, 8.728, 20.729], [3.228, 5.68, 14.929], [3.295, 1.123, 12.584], [6.015, 10.402, 16.568], [7.374, 1.766, 16.772], [8.831, 5.007, 15.23], [0.772, 3.302, 17.173], [1.952, 1.584, 17.074], [8.922, 6.775, 14.508], [4.183, 6.51, 12.026], [4.317, 10.513, 18.782], [2.203, 10.514, 14.769]]}, "run_times": ["melt and quench of 2 cells with the learned potential PET-MAD, 64 runs (155 atoms): 1,879 to 5,284 s each on 4 vCPUs (AMD EPYC, Intel Xeon).", "r²SCAN relaxation, 128 runs (155 atoms): 81 to 1,087 s each on 16 vCPUs (AMD EPYC, Intel Xeon).", "HSE06 single point, 4 runs (155 atoms): 502 to 830 s each on 16 vCPUs (AMD EPYC, Intel Xeon)."]}